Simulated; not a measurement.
{"formula": "C10H6N8", "space_group": "P2_1/c", "property": "effective masses", "method": {"name": "r²SCAN+rVV10 without spin–orbit coupling or phonons, as the bare bands' conductivity masses, averaged over each edge's carriers at 300 K", "program": "The DFT code and BoltzTraP2 26.3.1"}, "notes": ["A carrier's mass is the harmonic mean over directions.", "The distance to the next band is the least at one k-point, among the states within 0.1 eV of the edge.", "A density-of-states mass gives the effective density of states at 300 K, and can lie under the conductivity mass where a band isn't parabolic.", "Values are capped at 50 mₑ. A heavier mass is only rough, and the interpolation's noise can make it far too light."], "caution": "Some of these results are doubtful; see the notes after them.", "values": {"electron_mass_mₑ": 3.7, "electron_masses_by_direction_mₑ": {"at 10° from a": 2.5, "at 10° from the normal to the ab plane": 4.0, "along b": 5.9}, "electron_density_of_states_mass_mₑ": 3.0, "effective_density_of_conduction_states_at_300_K_per_cm3": 1.3e+20, "conduction_bottom_at": "Γ", "distance_to_the_next_conduction_band_eV": 0.0, "hole_mass_mₑ": 7.1, "hole_masses_by_direction_mₑ": {"along b": 4.2, "at 10° from [10−1]": 5.9, "at 25° from the normal to the bc plane": "over 50"}, "hole_density_of_states_mass_mₑ": 10, "effective_density_of_valence_states_at_300_K_per_cm3": 8.1e+20, "valence_top_at": "Γ", "distance_to_the_next_valence_band_eV": 0.0}, "structure": {"cell": {"a": 3.67, "b": 10.077, "c": 13.058, "beta": 96.42}, "sites": [["C", "4e", 0.0778, 0.1058, 0.4522], ["C", "4e", 0.173, 0.2271, 0.3966], ["C", "4e", 0.2144, 0.0492, 0.8897], ["C", "4e", 0.3499, 0.0579, 0.7948], ["C", "4e", 0.3876, 0.1844, 0.7555], ["H", "4e", 0.1741, 0.5462, 0.4259], ["H", "4e", 0.4316, 0.5291, 0.2542], ["H", "4e", 0.4933, 0.2002, 0.6819], ["N", "4e", 0.107, 0.6193, 0.9655], ["N", "4e", 0.1255, 0.1566, 0.9416], ["N", "4e", 0.1864, 0.5112, 0.9168], ["N", "4e", 0.2991, 0.2073, 0.3058]], "relaxed_in": "r²SCAN+rVV10", "starting_structure": "a measured one from the Crystallography Open Database"}, "ground_state": {"method": "r²SCAN+rVV10", "program": "dft", "energy_above_hull_meV_per_atom": 359, "magnetic_order": "none"}, "notes_on_the_results": {"notes": ["Holes, whose edge lies at Γ: 4.15 mₑ along b, 5.90 at 10° from [10−1] and 100 at 25° from the normal to the bc plane, with a harmonic mean of 7.14. Their density-of-states mass, with all bands and valleys, is 10.1 mₑ. At the edge's own wavevector, the next band lies 0.10 eV lower. Among the states within 0.1 eV of the edge, that vertical distance falls to zero.", "The gap of these bands, 1.36 eV, is well under HSE06's with spin–orbit coupling, 2.63, so their edges may be other states than the real ones, or have other shapes.", "The remaining notes are on the crystal's structure and ground state.", "Its volume ends 6% smaller than in the measured structure from which it began. The calculation leaves out thermal and zero-point expansion.", "In our tests on crystals of molecules, so narrow a gap in r²SCAN+rVV10 was typically 25 to 40% narrower than HSE06's, which may itself be too narrow."], "on_the_method": {"known_error": "We have no test on crystals of molecules or on bands as narrow as its electrons' and holes', whose masses depend strongly on the functional, and whose real carriers often hop as small polarons."}}, "run_times": {"this_property": ["r²SCAN+rVV10 single point with band energies, 6 runs (48 atoms, 24 k-points): from 6 s (bands at 1 k-point) to 2.2 min (bands at 320 k-points) on 16 vCPUs (AMD EPYC), summing to 5.6 min.", "BoltzTraP2, band interpolation and Boltzmann transport (48 atoms, 8 bands, 328 irreducible k-points): 3 s on 4 vCPUs (AMD EPYC).", "Together these used 90 vCPU-minutes."]}}